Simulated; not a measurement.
{"formula": "GaGeAsSe", "space_group": "P3m1", "property": "dielectric response", "method": {"name": "r²SCAN perturbation theory for the field, and r²SCAN+rVV10 finite displacements for the vibrations, at 0 K", "program": "dft", "known_error": "In our tests against measurements, in r²SCAN, electronic permittivities of main-group and closed-shell compounds were typically 4% too high (65 crystals), and static ones under 20 were 4% off (85, mostly measured at room temperature)."}, "notes": ["In our tests on crystals that have gaps under 1.5 eV and no Pb or Bi, the electronic permittivity was up to 40% off.", "The indices and the reflectance, at normal incidence, hold well below the gap and above the vibrations, and the polarisability is by Clausius and Mossotti's relation. A single permittivity is a mean over directions, and the single index and the reflectance follow from the mean electronic permittivity. The principal indices are listed lowest first, and the birefringence is their spread.", "Tensors have x along a and y in the plane of a and b, and a Born tensor is that of the atom at its site's listed position, with a row for each direction of the field.", "The listed frequencies are harmonic, at Γ and transverse, with each degenerate set given once. Stability away from Γ wasn't calculated.", "The static permittivity is for a cell that keeps its shape, so it leaves out any part from a piezoelectric strain."], "caution": "Some of these results are doubtful; see the notes after them.", "values": {"static_permittivity": 10.6, "electronic_permittivity": 9.14, "ionic_permittivity": 1.47, "refractive_index": 3.02, "principal_refractive_indices": [2.739, 3.155, 3.155], "birefringence": 0.417, "reflectance_below_the_gap": 0.253, "electronic_polarisability_Å3_per_formula_unit": 17.1, "static_permittivity_tensor": [[12.0, 0, 0], [0, 12.0, 0], [0, 0, 7.75]], "electronic_permittivity_tensor": [[9.96, 0, 0], [0, 9.96, 0], [0, 0, 7.5]], "born_charges_e": [{"site": "Ga", "mean": 1.96, "tensor": [[2.38, 0, 0], [0, 2.38, 0], [0, 0, 1.11]]}, {"site": "Ge", "mean": 0.95, "tensor": [[1.32, 0, 0], [0, 1.32, 0], [0, 0, 0.2]]}, {"site": "As", "mean": -0.97, "tensor": [[-1.28, 0, 0], [0, -1.28, 0], [0, 0, -0.36]]}, {"site": "Se", "mean": -1.93, "tensor": [[-2.43, 0, 0], [0, -2.43, 0], [0, 0, -0.94]]}], "infrared_active_frequencies_cm-1": [59, 136, 211, 250, 263, 317], "permittivity_that_each_adds": [0.0, 0.01, 1.14, 0.07, 0.24, 0.01], "other_optical_frequencies_cm-1": [], "highest_polar_longitudinal_frequency_cm-1": 318}, "structure": {"cell": {"a": 3.777, "c": 7.911}, "sites": [["Ga", "1a", 0, 0, 0], ["Ge", "1a", 0, 0, 0.3064], ["As", "1b", "1/3", "2/3", 0.4479], ["Se", "1c", "2/3", "1/3", 0.857]], "relaxed_in": "r²SCAN+rVV10", "starting_structure": "a calculated one from the Alexandria database"}, "ground_state": {"method": "r²SCAN+rVV10", "program": "dft", "energy_above_hull_meV_per_atom": 29, "magnetic_order": "none"}, "notes_on_the_results": {"notes": ["The least direct gap is only 0.81 eV in r²SCAN+rVV10, whose gaps are usually too narrow, so the electronic permittivity and the figures that grow with it may be too large. In our tests r²SCAN's ε∞ was 7% above measurement in GaAs, but 29% in Cu₂O, whose band edge has d states.", "Of the 1.47 that the ions add to the mean permittivity, 1.14 comes from the vibration at 211 cm⁻¹ (kinetic energy 52% Ga and 47% Se) and 0.24 from that at 263 cm⁻¹ (51% Ge and 49% As). The polar vibrations' mean frequency, weighted by what each adds and taken over inverse squares, is 220 cm⁻¹.", "The lowest optical vibration's kinetic energy is 26% Se, 26% As, 24% Ge and 24% Ga, and the highest one's 52% Ge, 29% Ga and 15% As.", "The remaining notes are on the crystal's structure and ground state.", "At its size, the gap in r²SCAN+rVV10 is typically 20 to 40% too narrow, by our tests, and can be under half the real one."]}, "run_times": {"this_property": ["r²SCAN+rVV10 finite-difference Γ-point phonons with their ground state (4 atoms, 243 k-points): 14 s on 16 vCPUs (AMD EPYC).", "r²SCAN DFPT permittivity and Born charges with their ground state (4 atoms, 243 k-points, 576-point k-mesh for the density and further k-points of its own for the field's response): 51 s on 4 vCPUs (AMD EPYC).", "Together these used 7.1 vCPU-minutes."]}}